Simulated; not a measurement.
{"property": "capture of carriers at a defect's level", "host": "bixbyite In₂O₃", "formula": "In2O3", "space_group": "Ia-3", "defect": "F on a site of O next to N on a site of O", "symbol": "F_O–N_O", "level": "(+2/+1)", "method": "Every value is calculated by DFT, and not measured, in our plane-wave PAW DFT code. Each is under its method's name: the screened hybrid HSE06; DD-r²SCAN, which is r²SCAN with a share of 1/ε∞ = 0.232 of unscreened exact exchange; the middle-range hybrid HISS; or plain r²SCAN, whose gap is too narrow. The cell has 160 sites, on r²SCAN's lattice, with one mean-value k-point and smooth cutoffs centred on 510 eV (HSE06 and HISS) and 570 eV (DD-r²SCAN and r²SCAN). Each charge's start came from a search of many sites, shapes and spins in r²SCAN and HSE06, on an earlier build. HSE06 relaxed those starts. To find two states that a downhill path joins, one charge's structure is then given the other charge and relaxed. Each method relaxed both states at those spins, and followed each along the line through the minima, with closed shells kept unpolarised. Lower electronic states were searched for at both minima's structures, and not at the other points. The points take a looser SCF tolerance than the default, which moved a test's energy by under 0.2 meV. Where the carrier leaves its orbital on the defect, the difference of the two curves is extended as a straight line. Levels have Kumagai and Oba's correction (Phys. Rev. B 89, 195205), and count from that method's own band edges. The ions beyond the cell are added, as a second vibration that a point charge displaces, to the relaxation energies, Huang–Rhys factors, light, barriers and cross-sections. Cross-sections follow Alkauskas, Yan and Van de Walle (Phys. Rev. B 90, 075202), on each method's anharmonic curves. All take HSE06's electron–phonon coupling with the bands within 26 meV of the edge, uncorrected for the cell's charge, and a point charge's Sommerfeld factor at HSE06's harmonic mean mass. That analysis is by our own code. There is no spin–orbit coupling, dispersion term, vibrational entropy or narrowing of the gap by vibrations.", "lab_check": {"result": "This kind missed most of the marks that were set before it was compared with measurements. Only its levels passed. The figures are HSE06's, mostly for Si, Ge and GaN, and no gate oxide or silicon nitride was checked.", "levels": "Passed in HSE06 and DD-r²SCAN, and missed in the other two. 55 of 57 were found, and missed by 0.13 eV on average (10% of the gap), and by up to 0.67. DD-r²SCAN's missed by 0.13, HISS's by 0.18 and r²SCAN's by 0.28. Differences within a host missed by 0.14 eV, which is 90% of their mean size, though those over 0.2 eV had the right sign in 93% of pairs. The only three in oxides (Ga₂O₃ and ZnO) were all about 0.4 eV too shallow (34 to 71% of their depth). HSE06's gaps of GaN and AlN are 8% too narrow, and the other hybrids' 5 to 16% too wide. Oxides' gaps may be further off.", "relaxation_energies": "Missed. 20 were too large by 0.17 eV on average (53% of the measured mean), as an offset and not a factor, and the other hybrids' were larger still. In GaN about 0.07 eV of that comes from how the measured ones are defined. Changes within a host were good to 28%, and those over 0.1 eV had the right sign in 96% of pairs. Ten phonon energies were 37% too low, largely as they leave out the ions beyond the cell.", "light": "Missed. All 16 energies were too low, by 0.45 eV on average (17%; DD-r²SCAN's missed by 12% and HISS's by 11%) and by up to 1.3 in ZnO, though changes over 0.2 eV within a host all had the right sign. Ten widths in GaN were within 11% on average, but their order was unreliable.", "cross_sections": "Missed badly. 30 of 44 got a value. The 16 that release under three times their relaxation energy were off by a median factor of 10, and by up to 10⁵. The other 14 were off by a median factor of about 6,000, and by up to 10¹⁰ or more, nearly all too low, as were all 7 at attractive centres.", "barriers": "Missed. The cross-sections' own had a value for only 11, which missed by 0.02 eV on average, or as much as their size. Of the 16 classical barriers on the curves, 8 were under 0.1 eV, and the rest were 0.12 to 2.3 eV. So a high barrier or a small cross-section here doesn't show that the real capture is slow."}, "known_error": "A random sample, of 69 levels of 25 defects, was repeated in HSE06 in a cell about twice as large, at one k-point. In gaps over 2 eV the levels moved by 0.3% of the gap on average, the relaxation energies by 1.5% of their mean and the barriers by 5% of theirs. In narrower gaps those were 1.3%, 7% and 27%, the last mostly in a few cases. Cross-sections typically moved under twofold, but at worst by over 10⁵ (in Ge). By the later, fuller set of those repeats, about one in nine distances between the minima, and one in seven Huang–Rhys factors, moved by 10% or more. Searching 26 crossings in all coordinates changed their barriers by about 20% of their mean, and lowered 5 by over 0.1 eV. In a small cell, VASP's HSE06 repeated 172 sums of the two relaxation energies to 0.3% of their mean in the wider gaps, and to 0.5% in the narrower. In one more it ended in another electronic state, and was 55% higher. A barrier that rests on an extended curve is rough. Searching 61 defects again, with three times the random moves, found a lower state at 7 of their 183 stable charges (4%).", "definitions": "Q is the mass-weighted distance along the straight line from the higher charge's minimum (x = 0) to the lower's (x = 1). A charge's relaxation energy is its energy at the other's structure above its own minimum. Its phonon energy is from the cell's curvature along Q about that minimum, and its Huang–Rhys factor counts the phonons in its relaxation. A barrier on the curves is the least classical energy at which the two states meet, with the carrier at its band's edge. Tunnelling or a crossing off the line can make a real activation energy far lower, and a repulsive centre's field adds to it. Marcus's is (released − λ)²/4λ, for the mean relaxation energy λ, where the two are within twofold. A capture is inverted if it releases more than the final charge's relaxation energy. Light's energies are vertical ones, between the level and that band's edge. They're given where they lie in the gap and both charges keep the carrier on the defect, and don't show that it glows. A width is at half height, for a Gaussian. It takes one vibration along the line for all those in the cell, and so is narrower than they would give wherever soft and stiff ones both take part. A cross-section is for direct capture by many phonons alone, into one final structure, and is the coefficient over √(3kT/m), with the density-of-states mass. It leaves out capture through excited or hydrogen-like states, other vibrations, Auger capture and light, so a real one can be far larger. The carrier is taken to be in its band, though many oxides trap holes by themselves. A host's atom between the sites, with an empty site beside it, has sometimes just swung aside by about 1 Å, with its bonds whole. A small v is a vacancy.", "notes_with_values_in_HSE06_unless_they_name_another_method": ["In this host HSE06 traps a hole with no defect, about 0.12 eV from its band's edge. So a defect binds one only by as much as its level is deeper than that.", "Some of these results are doubtful; see the notes after them."], "band_gap_eV": {"HSE06": 2.6, "DD-r²SCAN": 3.52, "HISS": 3.55, "r²SCAN": 1.67}, "level_above_valence_band_eV": {"HSE06": -0.02, "DD-r²SCAN": 0.21, "HISS": 0.31, "r²SCAN": -0.84}, "distance_between_the_minima_u½Å": {"HSE06": 7.07, "DD-r²SCAN": 6.87, "HISS": 7.87, "r²SCAN": 6.54}, "longest_move_of_an_atom_Å": {"HSE06": 0.85, "DD-r²SCAN": 0.8, "HISS": 1.13, "r²SCAN": 0.67}, "part_of_each_relaxation_energy_from_ions_beyond_the_cell_eV": 0.22, "states": [{"charge": 2, "net_spin_μB": 0, "structure_in_HSE06": "One F lies on a 4-fold site of O, with 4 In at 2.16 to 2.42 Å and 3 O at 2.70 to 2.78 Å. One N lies 0.45 Å from a 4-fold site of O, with 1 O at 1.67 Å and 3 In at 2.07 to 2.36 Å. Those two atoms are 2.97 Å apart.", "relaxation_energy_eV": {"HSE06": 0.95, "DD-r²SCAN": 1.06, "HISS": 1.25, "r²SCAN": 0.23}, "phonon_energy_meV": {"HSE06": 34, "DD-r²SCAN": 33, "HISS": 43, "r²SCAN": 22}, "Huang_Rhys_factor": {"HSE06": 25.0, "DD-r²SCAN": 28.0, "HISS": 27.0, "r²SCAN": 3.4}}, {"charge": 1, "net_spin_μB": 1, "structure_in_HSE06": "One F lies on a 4-fold site of O, with 4 In at 2.28 to 2.37 Å, 1 N at 2.72 Å and 4 O at 2.74 to 2.79 Å. One N lies on a 4-fold site of O, with 4 In at 2.12 to 2.55 Å and 1 F at 2.72 Å. Those two atoms are 2.72 Å apart.", "relaxation_is_a_rough_one_from_an_extended_curve_in": "HSE06, DD-r²SCAN, HISS and r²SCAN", "relaxation_energy_eV": {"HSE06": 4.14, "DD-r²SCAN": 4.23, "HISS": 5.43, "r²SCAN": 3.18}, "phonon_energy_meV": {"HSE06": 29, "DD-r²SCAN": 30, "HISS": 31, "r²SCAN": 26}, "Huang_Rhys_factor": {"HSE06": 140.0, "DD-r²SCAN": 140.0, "HISS": 170.0, "r²SCAN": 120.0}}], "electron_capture": {"reaction": "F_O–N_O(+2) + e⁻ → F_O–N_O(+1)", "centre": "attractive", "energy_released_eV": {"HSE06": 2.63, "DD-r²SCAN": 3.31, "HISS": 3.24, "r²SCAN": 2.5}, "barrier_rests_on_an_extended_curve_in": "HSE06, HISS and r²SCAN", "barrier_on_the_curves_eV": {"DD-r²SCAN": 0.07, "r²SCAN": 0.03}, "no_cross_section": "No usable electron–phonon coupling was obtained."}, "hole_capture": {"reaction": "F_O–N_O(+1) + h⁺ → F_O–N_O(+2)", "centre": "repulsive", "energy_released_eV": {"HSE06": -0.02, "DD-r²SCAN": 0.21, "HISS": 0.31, "r²SCAN": -0.84}, "no_cross_section": "No usable electron–phonon coupling was obtained."}, "agreement_between_methods": {"the_level_lies": {"outside the gap": "HSE06 and r²SCAN", "in the gap's lower half": "DD-r²SCAN and HISS"}, "the_lower_barrier_on_the_curves_is": {"the electron's": "HSE06, DD-r²SCAN, HISS and r²SCAN"}, "the_electron's_capture_is": {"not inverted": "HSE06, DD-r²SCAN, HISS and r²SCAN"}, "the_hole's_capture_is": {"not inverted": "HSE06, DD-r²SCAN, HISS and r²SCAN"}, "range_of_λ_among_the_hybrids_as_percent_of_its_mean": 28}, "atoms_in_HSE06": {"orbital_that_takes_the_carrier": "By Löwdin's projections at x = 0.5 and one k-point, which can make like atoms differ, it has 57% on N1 (mostly p) and 21% on O1 (mostly p), and 2% on the half of the atoms that is furthest from the defect.", "columns": "atom | place at x = 0, in Å from the defect's middle | move to x = 1, in Å | moments at x = 0 and 1, in μB | Bader charges likewise", "nearest_atoms": ["F1 | -1.05 -1.02 0.23 | 0.03 0.00 -0.03 | 0.00 0.01 | -0.82 -0.82", "N1 | 1.05 1.02 -0.23 | -0.28 0.00 0.46 | 0.00 0.75 | -0.98 -1.16", "O1 | 1.61 1.17 -1.80 | -0.22 0.16 -0.80 | 0.00 0.04 | -0.97 -1.30", "In1 | -0.21 -0.03 -1.49 | 0.17 0.15 -0.01 | 0.00 0.02 | 1.95 1.92", "In2 | 2.49 0.40 1.39 | -0.04 -0.01 0.12 | 0.00 0.01 | 1.94 1.93", "In3 | -0.07 -2.56 1.59 | 0.00 0.01 0.00 | 0.00 0.00 | 1.99 1.99", "In4 | -2.76 -0.23 1.61 | 0.03 0.00 -0.01 | 0.00 0.00 | 1.98 1.98", "In5 | 2.32 2.90 -0.89 | -0.15 -0.21 -0.20 | 0.00 0.04 | 1.98 1.94", "In6 | -2.37 -2.58 -1.07 | 0.04 0.06 -0.01 | 0.00 0.00 | 1.98 1.98", "In7 | -0.11 2.64 1.43 | 0.02 -0.03 0.06 | 0.00 0.02 | 1.95 1.94", "O2 | -1.46 -1.49 2.86 | 0.00 -0.01 0.01 | 0.00 0.00 | -1.30 -1.30", "O3 | -3.75 -1.47 0.10 | 0.01 0.01 0.00 | 0.00 0.00 | -1.30 -1.31", "O4 | -1.50 -3.75 0.52 | -0.01 0.00 0.00 | 0.00 0.00 | -1.30 -1.30", "O5 | 3.76 1.72 0.10 | -0.14 -0.06 -0.05 | 0.00 0.04 | -1.31 -1.30", "In8 | 2.49 -0.34 -3.52 | -0.02 0.08 -0.08 | 0.00 0.00 | 1.96 1.97", "In9 | -0.17 2.75 -3.55 | 0.10 -0.10 -0.06 | 0.00 0.00 | 1.94 1.98", "O6 | 3.46 1.28 -4.44 | 0.11 0.01 -0.12 | 0.00 0.00 | -1.31 -1.31", "In10 | 4.96 0.08 -5.73 | 0.03 0.01 -0.03 | 0.00 0.00 | 1.97 1.97"]}, "curves_in_HSE06": {"columns": "x | Q in u½Å | the cell's energy in eV above its own minimum, of F_O–N_O(+2) | of F_O–N_O(+1). Brackets mark a point that the curve leaves out, as one charge's electrons are changing their state there or before it, and a dash one that wasn't obtained.", "points": ["-0.41 | -2.91 | 2.677 | (5.328)", "-0.34 | -2.37 | 1.465 | (4.228)", "-0.25 | -1.74 | 0.627 | (3.393)", "-0.19 | -1.36 | 0.339 | (3.106)", "0.00 | 0.00 | 0.000 | (2.766)", "0.12 | 0.88 | 0.068 | (2.803)", "0.25 | 1.77 | 0.208 | 2.322", "0.38 | 2.65 | 0.354 | 1.622", "0.50 | 3.54 | 0.473 | 1.054", "0.62 | 4.42 | 0.553 | 0.610", "0.75 | 5.30 | 0.603 | 0.282", "0.88 | 6.19 | 0.644 | 0.074", "1.00 | 7.07 | 0.728 | 0.000", "1.17 | 8.30 | 1.024 | 0.163", "1.33 | 9.40 | 1.557 | 0.627", "1.48 | 10.46 | (2.401) | 1.429", "1.63 | 11.50 | (3.627) | 2.633"]}, "host_crystal": {"primitive_cell_Å": ["5.0785 5.0785 5.0785", "5.0785 -5.0785 -5.0785", "-5.0785 5.0785 -5.0785"], "supercell_matrix": [[-1, 1, 0], [-1, -1, -2], [-1, -2, -1]], "nearest_image_Å": 14.4, "means_over_directions_in_r²SCAN": {"optical_permittivity": 4.31, "static_permittivity": 10.5, "mean_longitudinal_optical_phonon_meV": 70}, "masses_of_one_band_and_valley_in_HSE06": {"electron": {"density_of_states": 0.22, "harmonic_mean": 0.22}, "hole": {"density_of_states": 5.0, "harmonic_mean": 4.4}}}, "notes_on_the_results": {"notes_with_values_in_HSE06_unless_they_name_another_method": ["This F_O–N_O(+2) lies 1.31 eV above the lowest that was found at that charge, and so is metastable. The level between the two charges' lowest states is at 1.29 eV from the valence band's edge.", "At the other charge's structure F_O–N_O(+2) has a lower electronic state than the one whose values are given: by 0.75 eV in HSE06 (net spin 2 μB), 1.03 eV in DD-r²SCAN (net spin 2 μB), 1.01 eV in HISS (net spin 2 μB) and 0.53 eV in r²SCAN (net spin 2 μB).", "In the search for starts this pair at +2 lay above its separated parts at every Fermi level, so there it isn't bound, and would last only while they can't move.", "In HSE06 and r²SCAN the level lies outside the gap, so one of the two charges would give up its carrier to a band.", "In HSE06, DD-r²SCAN, HISS and r²SCAN an atom moves by over 0.6 Å, so one straight vibration describes the change only roughly.", "In HISS an atom ended over 0.25 Å from its start, so the values are for another structure than HSE06's.", "In r²SCAN the relaxation energy of F_O–N_O(+2) is from a calculated point that the curves leave out, where the carrier has partly spread. The extended curve passes above it, at 0.45 eV, since the spreading lowers that point and the extension can overshoot.", "With no defect, this host traps two holes in HSE06 as an O–O bond, and this level is little deeper than that, if at all. "]}, "run_times": ["HSE06 relaxation and search for lower electronic states in our DFT code, 4 runs (160 atoms): 27 to 37 s each on one H100.", "HSE06 in our DFT code: both charges' relaxations, the points of both curves, and the searches for lower electronic states (160 atoms): 343 s on one H100.", "HSE06 relaxation of the perfect supercell, and band edges in the primitive cell, in our DFT code (160 atoms): 18 s on one H200.", "DD-r²SCAN in our DFT code: both charges' relaxations, the points of both curves, and the searches for lower electronic states (160 atoms): 534 s on one H100.", "DD-r²SCAN relaxation of the perfect supercell, and band edges in the primitive cell, in our DFT code (160 atoms): 16 s on one H100.", "HISS in our DFT code: both charges' relaxations, the points of both curves, and the searches for lower electronic states (160 atoms): 651 s on one H100.", "HISS relaxation of the perfect supercell, and band edges in the primitive cell, in our DFT code (160 atoms): 38 s on one H200.", "r²SCAN in our DFT code: both charges' relaxations, the points of both curves, and the searches for lower electronic states (160 atoms): 1,382 s on 32 vCPUs (Intel Xeon 6975P-C).", "r²SCAN relaxation of the perfect supercell, and band edges in the primitive cell, in our DFT code (160 atoms): 84 s on 32 vCPUs (Intel Xeon)."]}